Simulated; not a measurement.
{"series": "A free film of polar orthorhombic (Pca2₁) HfO2 with (101) faces, 8 layers of cations thick, at +3% biaxial strain", "what_changes": "what cancels the polarisation's bound charge", "about": "These values are gathered from the members' own records, and the series may have further members that aren't given here. A pair of members is compared in the methods that have both. The methods disagree on it if two put it in opposite orders, each by more than any stated margin, and it's otherwise too close to tell if one is within that margin. Signs are counted likewise. A percentage is null where the mean size is within the margin. Agreement between methods doesn't show that they're right.", "quantities": [{"quantity": "the film's gap, in eV", "methods_and_checks": [{"for": ["nothing"], "about": "Single points, in VASP unless another code is named, on r²SCAN+rVV10 structures that the learned potential PET-MAD searched, at 0 K with static nuclei. One-shot HSE06 is HSE06's energy and levels on r²SCAN+rVV10's orbitals, without self-consistency. The crystals' ionisation energies in HSE06, one-shot or self-consistent, against 9 from photoemission on oxides and GaN: 7% off on average (our mark is 10%), and 3 are too large in size; the changes between them are 71% off (mark 50%), and 24 of 27 go the right way. This missed our marks. A search with twice the effort, from another seed, found a lower form, by over 0.02 J/m², in 0 of 40 bare films that keep their phase. The largest gain was 0.00 J/m², or 0% of their mean surface energy. The records give the forms so found, but a film with no such start may have missed as much. One-shot gaps are wider than self-consistent ones by 10% in TiO2, 32% in CeO2, and within 5% of them in our other compounds that had both."}, {"for": ["1 × (OH⁻ added on the polarisation's positive face and H⁺ added on its negative one)"], "about": "Single points, in VASP unless another code is named, on r²SCAN+rVV10 structures that the learned potential PET-MAD searched, at 0 K with static nuclei. One-shot HSE06 is HSE06's energy and levels on r²SCAN+rVV10's orbitals, without self-consistency. The crystals' ionisation energies in HSE06, one-shot or self-consistent, against 9 from photoemission on oxides and GaN: 7% off on average (our mark is 10%), and 3 are too large in size; the changes between them are 71% off (mark 50%), and 24 of 27 go the right way. This missed our marks. A search with twice the effort, from another seed, found a lower form, by over 0.02 J/m², in 3 of 34 films with an ending or moved ions that keep their phase. The largest gain was 0.09 J/m², or 8% of their mean surface energy. The records give the forms so found, but a film with no such start may have missed as much. With hydrogen on the faces, the levels depend on which of several nearly tied arrangements is lowest. In 33 of our first 94 watered films with several forms, those within 0.1 eV of each other differed by over 0.5 eV in the vacuum's step, and by up to 1.9 eV, or 30% of an ionisation energy. One-shot gaps are wider than self-consistent ones by 10% in TiO2, 32% in CeO2, and within 5% of them in our other compounds that had both."}], "members": [{"member": "nothing", "note": "A film that we count as having left this phase is 0.20 J/m² lower in r²SCAN+rVV10. Its faces have over 11 μC/cm² of uncancelled charge. Any faces with which it leaves its phase are passed over, so its faces needn't be those that it has at other thicknesses.", "r²SCAN+rVV10": 3.27, "one-shot HSE06": 4.24, "HSE06": 4.05}, {"member": "1 × (OH⁻ added on the polarisation's positive face and H⁺ added on its negative one)", "note": "The bare film that its change counts from is only metastable, 0.20 J/m² over one that has left the phase, in r²SCAN+rVV10.", "r²SCAN+rVV10": 3.62, "one-shot HSE06": 4.63, "HSE06": 4.39}], "agreement": {"margin": 0.05, "all methods": {"on_each_member's_sign": {"agree": 2, "disagree": 0}, "on_each_pair's_order": {"agree": 1, "disagree": 0}}, "one-shot HSE06 against r²SCAN+rVV10": {"on_each_member's_sign": {"agree": 2, "disagree": 0}, "on_each_pair's_order": {"agree": 1, "disagree": 0}, "mean_difference": 0.99, "mean_absolute_difference_as_percent_of_the_mean_size": 28.7, "mean_absolute_difference_in_changes_between_members_as_percent_of_their_mean_size": 11.4}, "HSE06 against r²SCAN+rVV10": {"on_each_member's_sign": {"agree": 2, "disagree": 0}, "on_each_pair's_order": {"agree": 1, "disagree": 0}, "mean_difference": 0.775, "mean_absolute_difference_as_percent_of_the_mean_size": 22.5, "mean_absolute_difference_in_changes_between_members_as_percent_of_their_mean_size": 2.9}}}, {"quantity": "the vacuum's level beside the polarisation's negative face, over that beside its positive one, in eV", "methods_and_checks": [{"for": ["nothing"], "about": "Single points, in VASP unless another code is named, on r²SCAN+rVV10 structures that the learned potential PET-MAD searched, at 0 K with static nuclei. One-shot HSE06 is HSE06's energy and levels on r²SCAN+rVV10's orbitals, without self-consistency. It hasn't been checked against measurements. A search with twice the effort, from another seed, found a lower form, by over 0.02 J/m², in 0 of 40 bare films that keep their phase. The largest gain was 0.00 J/m², or 0% of their mean surface energy. The records give the forms so found, but a film with no such start may have missed as much."}, {"for": ["1 × (OH⁻ added on the polarisation's positive face and H⁺ added on its negative one)"], "about": "Single points, in VASP unless another code is named, on r²SCAN+rVV10 structures that the learned potential PET-MAD searched, at 0 K with static nuclei. One-shot HSE06 is HSE06's energy and levels on r²SCAN+rVV10's orbitals, without self-consistency. It hasn't been checked against measurements. A search with twice the effort, from another seed, found a lower form, by over 0.02 J/m², in 3 of 34 films with an ending or moved ions that keep their phase. The largest gain was 0.09 J/m², or 8% of their mean surface energy. The records give the forms so found, but a film with no such start may have missed as much. With hydrogen on the faces, the levels depend on which of several nearly tied arrangements is lowest. In 33 of our first 94 watered films with several forms, those within 0.1 eV of each other differed by over 0.5 eV in the vacuum's step, and by up to 1.9 eV, or 30% of an ionisation energy."}], "members": [{"member": "nothing", "note": "A film that we count as having left this phase is 0.20 J/m² lower in r²SCAN+rVV10. Its faces have over 11 μC/cm² of uncancelled charge. Any faces with which it leaves its phase are passed over, so its faces needn't be those that it has at other thicknesses.", "r²SCAN+rVV10": 1.45, "r²SCAN": 1.46, "PBEsol": 1.31, "LDA": 1.3}, {"member": "1 × (OH⁻ added on the polarisation's positive face and H⁺ added on its negative one)", "note": "The bare film that its change counts from is only metastable, 0.20 J/m² over one that has left the phase, in r²SCAN+rVV10.", "r²SCAN+rVV10": -1.75, "r²SCAN": -1.76, "PBEsol": -1.56, "LDA": -1.5}], "agreement": {"margin": 0.05, "all methods": {"on_each_member's_sign": {"agree": 2, "disagree": 0}, "on_each_pair's_order": {"agree": 1, "disagree": 0}}, "r²SCAN against r²SCAN+rVV10": {"on_each_member's_sign": {"agree": 2, "disagree": 0}, "on_each_pair's_order": {"agree": 1, "disagree": 0}, "mean_difference": 0.0, "mean_absolute_difference_as_percent_of_the_mean_size": 0.6, "mean_absolute_difference_in_changes_between_members_as_percent_of_their_mean_size": 0.6}, "PBEsol against r²SCAN+rVV10": {"on_each_member's_sign": {"agree": 2, "disagree": 0}, "on_each_pair's_order": {"agree": 1, "disagree": 0}, "mean_difference": 0.025, "mean_absolute_difference_as_percent_of_the_mean_size": 10.3, "mean_absolute_difference_in_changes_between_members_as_percent_of_their_mean_size": 10.3}, "LDA against r²SCAN+rVV10": {"on_each_member's_sign": {"agree": 2, "disagree": 0}, "on_each_pair's_order": {"agree": 1, "disagree": 0}, "mean_difference": 0.05, "mean_absolute_difference_as_percent_of_the_mean_size": 12.5, "mean_absolute_difference_in_changes_between_members_as_percent_of_their_mean_size": 12.5}}}, {"quantity": "the polar shift in the film's middle, as a percentage of the crystal's", "methods_and_checks": [{"for": ["nothing"], "about": "Single points, in VASP unless another code is named, on r²SCAN+rVV10 structures that the learned potential PET-MAD searched, at 0 K with static nuclei. One-shot HSE06 is HSE06's energy and levels on r²SCAN+rVV10's orbitals, without self-consistency. It hasn't been checked against measurements. A search with twice the effort, from another seed, found a lower form, by over 0.02 J/m², in 0 of 40 bare films that keep their phase. The largest gain was 0.00 J/m², or 0% of their mean surface energy. The records give the forms so found, but a film with no such start may have missed as much."}, {"for": ["1 × (OH⁻ added on the polarisation's positive face and H⁺ added on its negative one)"], "about": "Single points, in VASP unless another code is named, on r²SCAN+rVV10 structures that the learned potential PET-MAD searched, at 0 K with static nuclei. One-shot HSE06 is HSE06's energy and levels on r²SCAN+rVV10's orbitals, without self-consistency. It hasn't been checked against measurements. A search with twice the effort, from another seed, found a lower form, by over 0.02 J/m², in 3 of 34 films with an ending or moved ions that keep their phase. The largest gain was 0.09 J/m², or 8% of their mean surface energy. The records give the forms so found, but a film with no such start may have missed as much. With hydrogen on the faces, the levels depend on which of several nearly tied arrangements is lowest. In 33 of our first 94 watered films with several forms, those within 0.1 eV of each other differed by over 0.5 eV in the vacuum's step, and by up to 1.9 eV, or 30% of an ionisation energy."}], "members": [{"member": "nothing", "note": "A film that we count as having left this phase is 0.20 J/m² lower in r²SCAN+rVV10. Its faces have over 11 μC/cm² of uncancelled charge. Any faces with which it leaves its phase are passed over, so its faces needn't be those that it has at other thicknesses.", "r²SCAN+rVV10": 41.0}, {"member": "1 × (OH⁻ added on the polarisation's positive face and H⁺ added on its negative one)", "note": "The bare film that its change counts from is only metastable, 0.20 J/m² over one that has left the phase, in r²SCAN+rVV10.", "r²SCAN+rVV10": 107.0}]}]}